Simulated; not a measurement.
{"formula": "AgZnPO4", "space_group": "P2_1", "property": "point defect", "of": {"defect": "interstitial O"}, "method": {"name": "r²SCAN supercell at one k-point, searched from several starting structures in PBEsol, corrected for its size, and set against HSE06's band edges", "program": "VASP 6.6.1, with our DFT code for the band edges and the permittivity, our DFT code for the search for higher spins, and pydefect 0.10.1 for the correction", "known_error": "This sort of defect wasn't checked systematically, but donors' levels deeper than 0.1 eV were 0.4 eV from measured ones on average, and anion vacancies' 0.6 eV, and localised holes were up to 0.8 eV too deep; formation energies were 0.5 eV off for Schottky and Frenkel pairs, nearly all in halides, and a like calculation of neutral oxygen vacancies was 0.8 eV off."}, "notes": ["Charges from 0 to −2 were calculated, in a supercell of 56 atoms whose images lie 9.7 Å apart. There, at one mean-value k-point, away from Γ, VASP relaxed nine defect structures with PBEsol, and then, with r²SCAN, the best at each charge that the defect held. A relaxation stops, often at its first step in the second functional, once it is predicted to gain under 4 meV more in the first or 8 meV in the second, and that gain is counted. One that runs out of steps may have up to 50 meV left. The size correction (after Kumagai and Oba) uses a static permittivity of 8.0 to 8.6 by axis.", "The remaining notes are on the crystal's structure and ground state.", "r²SCAN puts Cu's and Ag's filled d levels too high, so such a compound's gap is typically 0.8 to 1.5 eV too narrow, and can close."], "caution": "Some of these results are doubtful; see the notes after them.", "structure": {"cell": {"a": 5.009, "b": 8.322, "c": 8.889, "beta": 90.42}, "sites": [["Ag", "2a", 0.0392, 0, -0.0018], ["Ag", "2a", 0.459, 0.0055, 0.5073], ["Zn", "2a", 0.0555, 0.6927, 0.6689], ["Zn", "2a", 0.4785, 0.6879, 0.171], ["P", "2a", 0.0211, 0.3098, 0.6652], ["P", "2a", 0.4368, 0.2979, 0.1655], ["O", "2a", 0.1574, 0.7789, 0.474], ["O", "2a", 0.1641, 0.8195, 0.1967], ["O", "2a", 0.1734, 0.4703, 0.6519], ["O", "2a", 0.2301, 0.1745, 0.6821], ["O", "2a", 0.2565, 0.798, 0.8266], ["O", "2a", 0.3243, 0.2101, 0.3039], ["O", "2a", 0.3289, 0.4717, 0.163], ["O", "2a", 0.3403, 0.2139, 0.0199]], "relaxed_in": "r²SCAN", "starting_structure": "a calculated one from the Alexandria database"}, "values": {"host_band_gap_eV": 3.89, "stable_charges": null, "transition_levels": [{"charges": "0/-1", "above_valence_band_eV": null, "below_conduction_band_eV": null}, {"charges": "-1/-2", "above_valence_band_eV": 3.01, "below_conduction_band_eV": 0.89, "kind": "hole localised at the defect"}], "formation_energy_with_fermi_level_at_valence_band_top_eV": {"0": null, "-1": 4.43, "-2": 7.44}, "formation_energy_with_fermi_level_in_mid_gap_eV": 2.49, "growth_for_these_energies": {"chemical_potentials_from_elements_at_0_K_eV": {"O": -1.04}, "in_equilibrium_with": ["elemental Ag", "solid Ag₃PO₄ (structure by analogy)", "solid Zn₃(PO₄)₂ from the Materials Project", "solid Zn₂P₂O₇ from the Materials Project"]}, "unpaired_electrons": {"0": 2, "-1": 1, "-2": 0}, "capture_of_a_carrier": {"charge_before": -1, "captures": "electron", "zero_phonon_line_eV": 0.89, "relaxation_energy_eV": 1.34, "mean_phonon_energy_meV": 51, "huang_rhys_factor": null, "classical_barrier_to_nonradiative_capture_eV": 0.04, "emission_peak_if_radiative_eV": null, "emission_width_at_300_K_eV": null}}, "ground_state": {"method": "r²SCAN", "program": "our DFT code", "energy_above_hull_meV_per_atom": 9, "magnetic_order": "none"}, "notes_on_the_results": {"notes": ["Aligned by the mean electrostatic potential, HSE06's valence-band top lies 0.95 eV below r²SCAN's, and its conduction-band bottom 0.48 eV above r²SCAN's, whose gap is 2.46 eV with the supercell's settings. Unless it is said below, a deep level stays put while those edges move, so its depth changes by that edge's shift.", "The level (0/−1) isn't settled, since if the localised hole comes out too deep, it comes out too near the valence band. At the level (−1/−2) the hole is localised on a single Ag (one with 4 O neighbours). Its energy is taken from the orbital that it empties, in the distorted cell with that orbital filled, since r²SCAN would spread it out, and moves with the valence-band top from r²SCAN to HSE06.", "At a charge of −2, it has 1 P at 1.77 Å, 2 Zn at 2.11 to 2.15 Å and 1 Ag at 2.40 Å, and one O atom has moved 1.3 Å away from it. At a charge of 0, with two unpaired electrons and 53% of the atoms' spin on one O, it has 1 Zn at 2.16 Å, 2 Ag at 2.20 to 2.24 Å and 1 O at 2.62 Å. At a charge of −1 the defect has the localised hole. 56% of its orbital is on one Ag, with 30% in all on two O nearby. The Ag's 4 bonds to O, of 2.40 to 2.44 Å, change by between −0.30 and +0.41 Å. The Ag moves 0.62 Å relative to those neighbours.", "By these energies the crystal can't form from O₂ at 1000 K and 1 bar (−1.10 eV for O), so the growth that needs the least of that gas is taken, whether or not it is the best. From its element at 0 K, whatever else that would form, it costs 1.04 eV less.", "Where a closed shell's last filled and first empty orbitals lay close in energy and were at least partly localised, our DFT code relaxed it in r²SCAN both without spin and as a triplet. For the charge of 0, where they lay 0.30 eV apart, the triplet was then relaxed in VASP too, and there it lies 0.30 eV lower than the closed shell, and so takes its place. No state with opposed spins and no net moment was sought.", "At a charge of −1 the defect can capture an electron from the conduction-band bottom, which frees 0.89 eV. The atoms then move, by 7.8 amu^½ Å in mass-weighted distance, and give 1.34 eV to phonons, which is more than that, so it gives off no light. Of that relaxation, 0.40 eV is the correction for the cell's size, mostly for the ions' polarisation beyond it. The motion and its forces are only those within the cell. By the forces that set off that motion, the phonons' mean energy is 51 meV, and so the Huang–Rhys factor is 26. The two states' parabolas cross 0.04 eV up, which is the classical barrier to capture without light. Any error in HSE06's gap passes into these energies. Stiff modes rule the phonons' mean energy, and far softer ones the atoms' motion, so that Huang–Rhys factor can't be trusted. In our tests in GaN, this method's emission peaks were 0.15 to 0.9 eV too low.", "No run was made at a positive charge, since the search stops where PBEsol shows no level of the defect's own for more holes, so such a state isn't ruled out.", "This method gives each carrier all of its band edge's move from r²SCAN to HSE06, or none of it, though a carrier may really take a part. Carriers that several atoms near the defect share are given none, which may leave the calculated state too low at a charge of 0. So the energy at a charge of 0 turns on that, and isn't settled. That leaves the list of stable charges and the level (0/−1) unsettled.", "By this method a hole also traps itself in the perfect crystal, by 1.08 eV, so no more than the rest of its depth binds it to the defect.", "These numbers aren't settled, and are only for information. The charges that came out stable are 0, −1 and −2. With the Fermi level at the valence-band top, the formation energy came out at 2.95 eV at a charge of 0. Counted from the valence-band top, the runs put the level (0/−1) at 1.48 eV.", "With the Fermi level less than 0.17 eV below the conduction-band bottom its energy is below zero, so it would form until it had pushed the Fermi level back.", "Each charge's spin was chosen at a k-point that splits degenerate levels, and in PBEsol unless another came close there or a triplet was run as above, so a higher one may be the true one. Only its likeliest places were calculated, so a lower one may have been missed. Only the nearest neighbours are listed, so longer bonds may be left out. HSE06 often makes so wide a gap too narrow, by a few tenths of an eV or, in the widest, by over 2 eV, so levels may lie further from one edge or both than is given, and one just inside the true gap may be missed. The edges' error also passes into the formation energies of charged states, and of those with a shallow or localised carrier.", "The remaining notes are on the crystal's structure and ground state.", "The crystal lies 9 meV per atom above another structure of this formula, a measured one (COD 2228075) in space group P2_1/c."]}, "run_times": {"this_property": ["Our DFT code, r²SCAN single point (28 atoms, 24 k-points): 37 s on 4 vCPUs (Intel Xeon).", "Our DFT code, HSE06 single point with band energies (28 atoms, 45 k-points, bands at 4 k-points): 10 min on 16 vCPUs (Intel Xeon).", "Our DFT code, r²SCAN single point with band energies (28 atoms, 54 k-points, bands at 4 k-points): 16 s on 16 vCPUs (Intel Xeon).", "Our DFT code, r²SCAN DFPT Γ-point phonons, permittivity and Born charges with their ground state (28 atoms, 54 k-points, further k-points of its own for the field's response): 5.4 min on 16 vCPUs (Intel Xeon).", "pydefect, finite-size charge corrections, 15 runs: 2 to 3 s each on 4 vCPUs, summing to 35 s.", "Our DFT code, r²SCAN relaxation of a supercell's atoms, to compare its spins, 2 runs (57 atoms, 1 k-point): 60 s (3 steps) and 3.2 min (spin-polarised, 7 steps) on 4 vCPUs (Intel Xeon).", "Its runs, timed or not, include those on the perfect crystal, and any on an element, but not those behind its hull of competing phases."]}}